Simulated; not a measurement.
{"formula": "FeCo7", "space_group": "Fmmm", "property": "vacancy", "of": {"defect": "Co vacancy", "site": ["Co", "16j", 0.25, 0.25, 0.1266], "charge": 0}, "method": {"name": "r²SCAN supercell, relaxed in a fixed cell", "program": "dft", "known_error": "In 25 pure metals the vacancy's energy was 0.3 eV from the measured one on average and up to 1.1 eV off; no alloy or metallic compound was checked, and of magnetic compounds only two oxides, whose O vacancies were 0.3 and 0.9 eV too high."}, "notes": ["It is in a ferromagnetic supercell of 96 atoms that repeats every 10.0 Å.", "An element's sites are numbered in the order in which the structure lists them.", "The remaining notes are on the crystal's structure and ground state.", "r²SCAN puts the magnetic metals Cr, Fe and Co too low in energy beside many of their compounds, so one that has been made can seem unstable, most of all where that element is among its competing phases.", "r²SCAN can give a metal moments that are too large, or that the real one lacks, and can choose the wrong order."], "caution": "Some of these results are doubtful; see the notes after them.", "values": {"formation_energy_with_its_atom_put_in_its_element_eV": 1.78, "the_same_with_no_atom_moved_eV": 1.85, "element_as": "ferromagnetic fcc Co (space group Fm-3m, lower in r²SCAN than its usual form)", "change_of_net_moment_muB": -1.4}, "structure": {"cell": {"a": 4.98, "b": 7.047, "c": 9.985}, "sites": [["Fe", "4a", 0, 0, 0], ["Co", "4b", 0, 0, 0.5], ["Co", "8i", 0, 0, 0.2525], ["Co", "16j", 0.25, 0.25, 0.1266]], "relaxed_in": "r²SCAN", "starting_structure": "a calculated one from the Alexandria database"}, "ground_state": {"method": "r²SCAN", "program": "dft", "energy_above_hull_meV_per_atom": 48, "magnetic_order": "ferromagnetic"}, "notes_on_the_results": {"notes": ["Of the sites that DFT relaxed, the cheapest is Co3.", "Relaxing moves the nearest atoms: 10 Co by 0.02 Å inwards on average; 2 Fe by 0.08 Å inwards.", "A learned potential (PET-OMat) gave DFT its first guesses, and found no other low minimum by pushing the atoms around this vacancy. Also relaxed: Co1, 0.11 eV higher (its largest move is Fe's 0.08 Å); Co2, 0.14 eV higher (its largest move is Fe's 0.06 Å).", "The crystal lies above a mixture that has elemental Co, so Co's chemical potential in it may be above the element's, which would raise the energy by as much."]}, "run_times": {"this_property": ["The learned potential PET-OMat, relaxations of a supercell with a vacancy (95 atoms, 3 defect positions): 63 s on 16 vCPUs (AMD EPYC).", "r²SCAN relaxation in a fixed cell, 4 runs (3×3×3 k-mesh, spin-polarised, 4 steps): from 84 s (95 atoms) to 5.1 min (96 atoms) on 16 vCPUs (AMD EPYC), summing to 14 min.", "r²SCAN single point, 6 runs (spin-polarised): from 13 s (8 atoms, 1,728 k-points) to 9.1 min (95 atoms, 144 k-points) on 16 vCPUs (AMD EPYC), summing to 23 min.", "r²SCAN single point (8 atoms, 324 k-points, spin-polarised): 23 s on 4 vCPUs (Intel Xeon).", "r²SCAN single point (95 atoms, 144 k-points, spin-polarised): 19 min on 32 vCPUs (Intel Xeon).", "Together these used 20 vCPU-hours.", "Its runs, timed or not, include those on the perfect crystal, but not any shared ones behind its element's energy."]}}